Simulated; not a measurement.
{"step": "cyclo[CH(SiH2)CHCHCHCH]* → (Cp)* + SiH2*", "abbreviations": {"Cp": "cyclopentadienyl, C5H5"}, "face": "Ti₅Si₃(0001)", "about": "Part of a network of reactions for the thermal atomic layer deposition of Ti5Si3 on itself. The slab was cut from the crystal at rev-vdW-DF2's lattice (a = 7.444, c = 5.105 Å), and is 7.7 Å thick, with its lowest 53% of atoms held and Si and Ti outermost. In rev-vdW-DF2 it had the lowest surface energy of 13 endings of 3 low-index faces that aren't polar, each in its smallest cell, at chemical potentials midway between those of the film's equilibria with its two neighbouring solids. It's a magnet in rev-vdW-DF2, with up to 0.3 μB on an atom, and the learned potentials that proposed its structures take no spin. In rev-vdW-DF2's tests of this slab with Cl, CO and an adatom, a finer k-mesh than the energies' moved an energy of adsorption by up to 0.005 eV (0.2%), and more held layers by 0.08 eV (3.8%), where the percentages are of those energies' mean size. The moments lie in the slab's held underside, and the calculated crystal has none. They vary by a few μB a cell with the method and the k-mesh, at little cost in energy. r²SCAN+rVV10 would make the clean slab a stronger magnet, and 10 meV an atom lower than without spin, but that state isn't used.", "method": "Plane-wave PAW DFT in our DFT code. rev-vdW-DF2 made the structures and vibrations, from starts that learned potentials proposed, and r²SCAN+rVV10, optB88-vdW and RPBE are single points on those structures. optB88-vdW is close kin to rev-vdW-DF2, so their agreement shows little, and RPBE has no dispersion, so it binds large fragments too weakly. A star marks what is adsorbed. Each fragment is alone in its cell on a clean face, where a film that grows is crowded and rough. Energies are electronic, with no zero-point energy unless they say so. The slab is Ti54Si36, with its lowest 48 atoms held, in a cell of 1.44 nm² by 25 Å, with a dipole correction. Its k-mesh is 2×2 shifted for structures and 3×3 shifted for energies, which are extrapolated from a Gaussian smearing of 0.2 eV. Each energy had a search for lower electronic states. rev-vdW-DF2's also tested for a magnet, and the other methods have spin only where it found one. Wavenumbers are with the slab held still, so by the reduced mass the stretch of a bond to one of its atoms is too low, by up to about half where that atom is much the lighter. Reactants and products are each at their lowest found, and apart, from runs that aren't among those timed here. Atoms count as bonded within 1.22 times the sum of their covalent radii plus 0.1 Å, and hollows of different stacking aren't told apart.", "search": "The learned potential PET-MAD began 18 scans and 40 guesses with the bonds half made, and refined the lowest, which it also tried at 24 other places. Another learned potential climbed from 32 copies of the lowest tops. DFT tried 2 of the lowest paths, and a lower one may exist. Moves between sites and conformers are taken to be faster than the step. One calculator jumped between all these structures, which is the likely cause of any warning on its trajectory's energy.", "known_errors": ["Against 15 barriers of small molecules on Ru, Rh, Ir and NiAl, derived from measurements (three are those of functionals that match molecular beams, one of them RPBE), the mean absolute error was 0.41 eV (46% of the mean size) in rev-vdW-DF2, 0.50 (55%) in r²SCAN+rVV10, 0.35 (39%) in optB88-vdW and 0.16 (18%) in RPBE. On average rev-vdW-DF2 put the 7 from the gas 0.56 eV (77%) too low, the 5 splittings on the surface 0.29 eV (31%) too low and the 3 recombinations 0.28 eV (22%) too high. In rev-vdW-DF2, 29 differences between them of over 0.2 eV (0.87 on average) were 58% off, and 86% had the right sign. So rev-vdW-DF2 missed our pass mark (0.2 eV and 25%, with differences under 50% off and 85% right in sign). RPBE met it. Trends between faces are barely tested. No measured case had a halogen, a precursor or a large ligand, or was on Mo or a silicide.", "A random 162 steps were searched again on PET-MAD alone, about three times as hard and from another seed. In rev-vdW-DF2 its top was over 0.1 eV lower (about 14% of a typical barrier) in 24, and that much higher in 11. Only 10 of the lower ones were converged saddles that lead to the products, and those were at most 0.5 eV lower.", "As a test of the program alone, VASP made r²SCAN+rVV10 single points on the same structures for 1099 steps of smaller fragments without spin. Its barriers differed from our DFT code's by a mean 0.004 eV (0.6% of their mean size), and by at most 0.03."], "outcome": "The top is a saddle that was converged on DFT's forces, with a negative curvature along its mode. DFT relaxations from its two sides gave the structures before and after it. Those could stop at 0.05 eV/Å, so either may be a shelf and no true minimum.", "top_above_the_reactants_eV": {"rev-vdW-DF2": 0.34, "r²SCAN+rVV10": 0.33, "optB88-vdW": 0.47, "RPBE": 0.73, "range": "0.40 eV, 86% of their mean size (0.14 eV without RPBE)"}, "reaction_energy_eV": {"rev-vdW-DF2": -1.04, "r²SCAN+rVV10": -0.99, "optB88-vdW": -0.94, "RPBE": -0.57, "range": "0.47 eV, 53% of their mean size (0.10 eV without RPBE)", "signs": "agree"}, "rates": {"about": "By transition-state theory, at kT/h over the highest in free energy of the top and the two sides, with no tunnelling, diffusion or count of equivalent paths. Where two fragments meet, a constant is per site, and is to be multiplied by both coverages. The adsorbate's atoms vibrate harmonically on a rigid slab, with imaginary modes and those under 50 cm⁻¹ raised to that, which understates the entropy of what is loosely bound.", "°C": [200, 300, 400], "forward": {"rev-vdW-DF2_zero_point_change_to_the_top_eV": -0.1, "rev-vdW-DF2_prefactor_over_the_top_at_300_°C_per_s": "1.8e+12", "log10_rate_constant_per_s": {"rev-vdW-DF2": [9.6, 10.1, 10.5], "r²SCAN+rVV10": [9.7, 10.2, 10.6], "optB88-vdW": [8.3, 9.0, 9.6], "RPBE": [5.5, 6.7, 7.6], "range": [4.2, 3.5, 3.0], "range_without_RPBE": [1.4, 1.2, 1.0]}}, "backward": {"rev-vdW-DF2_zero_point_change_to_the_top_eV": -0.05, "rev-vdW-DF2_prefactor_over_the_top_at_300_°C_per_s": "6.3e+12", "log10_rate_constant_per_s": {"rev-vdW-DF2": [-1.4, 1.1, 2.9], "r²SCAN+rVV10": [-0.8, 1.7, 3.3], "optB88-vdW": [-1.7, 0.9, 2.7], "RPBE": [-0.5, 1.8, 3.5], "range": [1.2, 0.9, 0.8], "range_without_RPBE": [0.9, 0.8, 0.6]}}}, "in_rev-vdW-DF2": {"apart": {"cyclo[CH(SiH2)CHCHCHCH]*": "Si to 3 Ti; H to 1 Ti (×2); C to 1 Ti", "(Cp)*": "C to 2 Ti (×2); C to 1 Ti (×3)", "SiH2*": "Si to 3 Ti; H to 1 Ti (×2)"}, "along_the_path": {"before": {"eV_against_the_top_on_the_structures_mesh": -0.2, "parting_Si1–C4_Å": 1.97, "bonded": "Si to 1 Si and 2 Ti; H to 1 Ti; C to 1 Ti (×2); C to 3 Ti"}, "top": {"eV_against_the_top_on_the_structures_mesh": 0.0, "parting_Si1–C4_Å": 2.42, "bonded": "Si to 2 Si and 3 Ti; H to 1 Ti (×2); C to 1 Ti (×2); C to 3 Ti"}, "after": {"eV_against_the_top_on_the_structures_mesh": -0.24, "parting_Si1–C4_Å": 3.32, "bonded": "Si to 2 Si and 2 Ti; H to 1 Ti (×2); C to 1 Ti (×2); C to 3 Ti"}}, "at_the_top": {"bonds_to_the_slab_Å": {"Si1–Ti(s)": [2.51, 2.74, 3.09], "Si1–Si(s)": [2.6, 2.7], "H2–Ti(s)": [2.0], "C6–Ti(s)": [2.12], "C8–Ti(s)": [2.42, 2.48, 2.48], "H9–Ti(s)": [2.13], "C10–Ti(s)": [2.27]}, "own_bonds_Å": {"Si1–H2": 1.62, "Si1–H3": 1.5, "Si1–C4": 2.42, "C4–C6": 1.46, "C6–C8": 1.49, "C8–C10": 1.49, "C4–C12": 1.46, "C10–C12": 1.39}, "bader_charge_e": -1.2, "bader_charges_e": {"Si1": 1.08, "C4": -0.25, "C6": -0.27, "C8": -0.41, "C10": -0.22, "C12": -0.04}, "work_function_eV": {"clean": 4.54, "with_it": 4.19}, "d_band_centre_of_the_bonded_atoms_when_clean_eV": 1.0, "moment_of_the_cell_μB": {"clean": 2.07, "with_it": 2.75}, "largest_move_of_a_slab_atom_Å": 0.4, "wavenumbers_cm-1": "168i 110 113 141 184 211 264 281 311 529 549 563 604 648 678 684 744 781 815 866 884 898 989 1002 1039 1060 1102 1134 1219 1259 1318 1415 1504 2041 2718 3055 3061 3086 3111", "structure_Å": "Si1 0.00 0.00 1.28; H2 -0.13 -1.54 1.74; H3 -0.72 0.66 2.42; C4 2.07 0.21 2.51; H5 1.36 0.45 3.30; C6 3.07 1.20 2.11; H7 3.15 2.17 2.60; C8 4.27 0.45 1.63; H9 5.25 0.94 1.88; C10 4.08 -0.94 2.14; H11 4.87 -1.67 2.30; C12 2.76 -1.08 2.54; H13 2.30 -2.01 2.88; Ti(s) -0.21 0.43 -1.19; Ti(s) 2.54 1.27 0.05; Ti(s) -0.64 -2.33 -0.02; Si(s) -2.34 -0.45 0.01; Si(s) 1.64 -1.13 -0.39; Ti(s) 4.14 -1.33 -0.09; Ti(s) 5.64 1.26 -0.19"}}, "doubts": ["Some of these results are doubtful; see the notes after them."], "notes_on_the_results": {"doubts": ["cyclo[CH(SiH2)CHCHCHCH]* has no spin in r²SCAN+rVV10, which would make the slab a stronger magnet. Its energy includes rev-vdW-DF2's change with spin less the clean slab's, of -0.01 eV.", "cyclo[CH(SiH2)CHCHCHCH]* had the program's warning on its electronic state: unconfirmed state.", "(Cp)* has no spin in r²SCAN+rVV10, which would make the slab a stronger magnet. Its energy includes rev-vdW-DF2's change with spin less the clean slab's, of -0.02 eV.", "(Cp)* had the program's warning on its electronic state: unconfirmed state.", "SiH2* has no spin in r²SCAN+rVV10, which would make the slab a stronger magnet. Its energy includes rev-vdW-DF2's change with spin less the clean slab's, of -0.01 eV.", "SiH2* had the program's warning on its electronic state: unconfirmed state.", "The top has no spin in r²SCAN+rVV10, which would make the slab a stronger magnet. Its energy includes rev-vdW-DF2's change with spin less the clean slab's, of -0.02 eV.", "The top had the program's warning on its electronic state: unconfirmed state."]}, "run_times": ["a search for a fragment's poses with the learned potential PET-MAD (103 atoms): 1,019 s on 16 vCPUs (Intel Xeon).", "a search for a step's saddles with the learned potential PET-MAD (103 atoms): 1,524 s on 16 vCPUs (Intel Xeon).", "rev-vdW-DF2 search for a saddle and its ends in our DFT code, with the learned potential PET-MAD choosing the steps, 2 runs (103 atoms): 1,214 to 1,862 s each on 16 vCPUs (AMD EPYC).", "rev-vdW-DF2 relaxation of a slab in our DFT code (90 atoms): 360 s on 16 vCPUs (AMD EPYC).", "rev-vdW-DF2 single point on a slab in our DFT code, with a search for lower electronic states, 4 runs (90 to 103 atoms): 38 to 9,352 s each on 16 vCPUs (AMD EPYC, Intel Xeon).", "r²SCAN+rVV10 single point on a slab in our DFT code, with a search for lower electronic states, 2 runs (90 to 103 atoms): 334 to 409 s each on 16 vCPUs (Intel Xeon).", "optB88-vdW single point on a slab in our DFT code, with a search for lower electronic states (90 atoms): 889 s on 16 vCPUs (AMD EPYC).", "RPBE single point on a slab in our DFT code, with a search for lower electronic states (90 atoms): 1,175 s on 16 vCPUs (AMD EPYC).", "searches for saddles and their ends with a learned potential, and not DFT (103 atoms): 24 s on one shared H100.", "rev-vdW-DF2 single point on a slab in our DFT code, with a search for lower electronic states (103 atoms): 896 s on 32 vCPUs (AMD EPYC).", "optB88-vdW single point on a slab in our DFT code, with a search for lower electronic states (103 atoms): 337 s on 32 vCPUs (AMD EPYC).", "RPBE single point on a slab in our DFT code, with a search for lower electronic states (103 atoms): 774 s on 32 vCPUs (AMD EPYC).", "rev-vdW-DF2 force constants of an adsorbate by finite differences in our DFT code, 3 runs (103 atoms): 1,543 to 2,875 s each on 16 vCPUs (AMD EPYC, Intel Xeon)."]}